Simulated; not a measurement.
{"formula": "NaP", "space_group": "P2_12_12_1", "property": "point defect", "of": {"defect": "O on P's site", "site": ["P", "4a", 0.1543, 0.1798, 0.1166]}, "method": {"name": "r²SCAN supercell at one k-point, searched from several starting structures in PBEsol, corrected for its size, and set against HSE06's band edges", "program": "VASP 6.6.1, with our DFT code for the band edges and the permittivity, and pydefect 0.10.1 for the correction", "known_error": "Twenty donors' levels were 0.15 eV from measured ones on average, but the seven deeper than 0.1 eV were 0.4 off and the worst 1.4, and localised holes were up to 0.8 eV too deep; formation energies were 0.5 eV off for Schottky and Frenkel pairs, nearly all in halides, and a like calculation of neutral oxygen vacancies was 0.8 eV off."}, "notes": ["O₂ is taken as no richer than at 1000 K and 1 bar, and all else is at 0 K.", "Only the nearest neighbours are listed, so longer bonds may be left out.", "The remaining notes are on the crystal's structure and ground state.", "The gap in r²SCAN is typically 20 to 30% too narrow, by our tests."], "caution": "Some of these results are doubtful; see the notes after them.", "structure": {"cell": {"a": 5.605, "b": 6.02, "c": 10.084}, "sites": [["Na", "4a", 0.1149, 0.1125, 0.4185], ["Na", "4a", 0.1557, 0.3349, 0.7843], ["P", "4a", 0.1121, 0.5566, 0.5338], ["P", "4a", 0.1543, 0.1798, 0.1166]], "relaxed_in": "r²SCAN", "starting_structure": "a measured one from the Crystallography Open Database"}, "values": {"host_band_gap_eV": 1.55, "stable_charges": [1, 0, -1], "transition_levels": [{"charges": "+1/0", "above_valence_band_eV": null, "below_conduction_band_eV": null}, {"charges": "0/-1", "above_valence_band_eV": 0.83, "below_conduction_band_eV": 0.72, "kind": "hole localised at the defect"}], "formation_energy_with_fermi_level_at_valence_band_top_eV": {"+1": 2.19, "0": 2.27, "-1": 3.1}, "formation_energy_with_fermi_level_in_mid_gap_eV": 2.27, "growth_for_these_energies": {"favours_the_defect": "most", "chemical_potentials_from_elements_at_0_K_eV": {"O": -4.22, "P": -0.49}, "in_equilibrium_with": ["solid Na₅P₄ (structure by analogy)", "solid Na₃PO₄ from the Materials Project"]}, "unpaired_electrons": {"+1": 0, "0": 1, "-1": 0}}, "ground_state": {"method": "r²SCAN", "program": "our DFT code", "energy_above_hull_meV_per_atom": 0, "magnetic_order": "none"}, "notes_on_the_results": {"notes": ["Charges from +1 to −1 were calculated, in a supercell of 64 atoms whose images lie 11.7 Å apart. There, at one mean-value k-point, away from Γ, VASP relaxed 13 defect structures with PBEsol, and then, with r²SCAN, the best at each charge that the defect held. A relaxation stops, often at its first step in the second functional, once it is predicted to gain under 4 meV more in the first or 8 meV in the second, and that gain is counted. One that runs out of steps may have up to 50 meV left. The size correction (after Kumagai and Oba) uses a static permittivity of 10.4 to 14.3 by axis. Of two sites it is on the one that is lowest at a charge of +1, by 0.16 eV in PBEsol. Its other charges were started only there, and on another site its levels may differ.", "Aligned by the mean electrostatic potential, HSE06's valence-band top lies 0.28 eV below r²SCAN's, and its conduction-band bottom 0.07 eV above r²SCAN's, whose gap is 1.20 eV with the supercell's settings. Unless it is said below, a deep level stays put while those edges move, so its depth changes by that edge's shift.", "The level (+1/0) isn't settled, since if the localised hole comes out too deep, it comes out too near the valence band. The crossing (+1/−1) doesn't depend on that, and lies 0.46 eV above the valence-band top. At the level (0/−1) the hole is localised on and around one P (one with 1 O and 1 P neighbours). Its energy is taken from the orbital that it empties, in the distorted cell with that orbital filled, since r²SCAN would spread it out, and moves with the valence-band top from r²SCAN to HSE06. In our tests holes that spread this far over their neighbours came out 0.2 to 0.3 eV too deep in a cell of the usual size.", "At a charge of +1, it has 2 P at 1.78 Å, where P had 2 P at 2.22 to 2.25 Å, and lies 0.4 Å off the site. At a charge of −1, it has 1 P at 1.68 Å, where P had 2 P at 2.22 to 2.25 Å (of which 1 P is now 3.65 Å away), and lies 1.3 Å off the site, and one Na atom has moved 1.1 Å towards the defect's site. At a charge of 0 the defect has the localised hole. 33% of its orbital is on one P, with 25% on one O and 12% on another P nearby. The first P's bond to O, of 1.68 Å, shortens by 0.07 Å, and its bond to P, of 2.19 Å, shortens by 0.02 Å. The P moves 0.23 Å relative to those neighbours. Farther out, one Na at 4.12 Å moves most, by 0.83 Å outwards.", "The following capture's numbers are only for information, and aren't settled, since the carrier is loosely trapped, and in GaN such a one's emission came out 0.8 eV too low. At a charge of 0 the defect can capture an electron from the conduction-band bottom, which frees 0.72 eV. The atoms then move, by 5.5 amu^½ Å in mass-weighted distance, and give 0.34 eV to phonons, so the emission peaks at 0.38 eV. Of that relaxation, 0.09 eV is the correction for the cell's size, mostly for the ions' polarisation beyond it. The motion and its forces are only those within the cell. By the forces that set off that motion, the phonons' mean energy is 40 meV, and so the Huang–Rhys factor is 8.4. That makes the band 0.27 eV wide at half its height in the cold, and 0.34 eV at 300 K. The two states' parabolas cross 0.11 eV up, which is the classical barrier to capture without light. Any error in HSE06's gap passes into these energies.", "These numbers aren't settled, and are only for information. Counted from the valence-band top, the runs put the level (+1/0) at 0.08 eV.", "Another form of this crystal is 4 meV per atom lower, so this one may be unstable to a distortion that this supercell can't hold."]}, "run_times": {"this_property": ["Our DFT code, r²SCAN single point (16 atoms, 36 k-points): 12 s on 4 vCPUs (AMD EPYC).", "Our DFT code, HSE06 single point (16 atoms, 75 k-points): 2.2 min on 16 vCPUs (AMD EPYC).", "Our DFT code, r²SCAN single point with band energies (16 atoms, 75 k-points, bands at 4 k-points): 16 s on 4 vCPUs (AMD EPYC).", "Our DFT code, r²SCAN DFPT Γ-point phonons, permittivity and Born charges with their ground state (16 atoms, 64 k-points, further k-points of its own for the field's response): 80 s on 16 vCPUs (AMD EPYC).", "pydefect, finite-size charge corrections, 27 runs: 2 to 5 s each on 4 vCPUs (AMD EPYC), summing to 90 s.", "Its runs, timed or not, include those on the perfect crystal, and any on an element, but not those behind its hull of competing phases."]}}